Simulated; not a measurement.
{"formula": "Bi2CdS4", "space_group": "C2/m", "property": "a U for most anions' p and metals' d shells, and the gap", "method": {"name": "ACBN0, starting from the crystal as relaxed in r²SCAN+rVV10", "program": "Octopus 16.4; Quantum ESPRESSO 7.5", "run_in": "PBEsol+U by ACBN0", "as_run": ["Octopus calculated a U, less its J, for each shell below, from its own orbitals and occupations by ACBN0, self-consistently in PBEsol, without spin or spin–orbit coupling and with no atom moved."], "by_quantity": ["band gap: PBEsol with ACBN0's U's"], "in_general": "ACBN0 gives most anions' p shells and most metals' filled or filling d shells a U, from their Hartree–Fock energy, self-consistently in PBEsol without spin–orbit coupling. Its orbitals aren't orthogonalised, which can change gaps by 1 eV. A magnet starts from its ground state's order, and its orbitals' states aren't searched. On 67 crystals, four magnetic, our tests missed measured gaps by 0.5 eV on average, and by up to 2.4. Octopus calculates the U's and the bands, and Quantum ESPRESSO checks the gap with the same U's. Our own scripts read the gaps from them."}, "notes": ["Octopus calculated a U, less its J, for each shell below, from its own orbitals and occupations by ACBN0, self-consistently in PBEsol, without spin or spin–orbit coupling and with no atom moved.", "The band edges were sought on the k-mesh, and at the ground state's own edges and nearest valleys."], "structure": {"cell": {"a": 13.032, "b": 3.976, "c": 14.695, "beta": 116.31}, "sites": [["Bi", "4i", 0.2157, 0, 0.3683], ["Bi", "4i", 0.3485, 0, 0.1414], ["Cd", "2a", 0, 0, 0], ["Cd", "2c", 0, 0, 0.5], ["S", "4i", 0.0054, 0, 0.1762], ["S", "4i", 0.1761, 0, 0.6828], ["S", "4i", 0.3348, 0, 0.9573], ["S", "4i", 0.3933, 0, 0.5565]], "relaxed_in": "r²SCAN+rVV10", "starting_structure": "a calculated one from the Open Quantum Materials Database"}, "values": {"band_gap_by_ACBN0_in_eV": 2.04, "mean_U_of_the_most_electronegative_anion's_p_shell_by_ACBN0_in_eV": 3.9}, "notes_on_the_results": {"notes": ["Hubbard U: Bi1 5d 15.60, Bi2 5d 15.60, Cd1 4d 7.84, Cd2 4d 8.39, S1 3p 3.89, S2 3p 3.90, S3 3p 3.95 and S4 3p 4.01 eV. No other shell gets one. A state counts towards a U by its share on that shell, so the U is smaller, often by half, where the shell's band mixes with another.", "Band gap: those U's give 2.04 eV (Quantum ESPRESSO, which checks it, gives 2.05 eV). It is indirect, and the least direct one is 2.15 eV. In plain PBEsol, on the same structure, the gap is 1.25 eV."]}, "run_times": {"this_calculation": ["Octopus, PBEsol ACBN0 self-consistent DFT+U ground state with a second run without U (14 atoms, 16 k-points, 24×78×40 real-space grid): 34 min on 16 vCPUs (Intel Xeon)."]}}